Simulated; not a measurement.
{"material": "Im-3m Cr(100) on Pbca PdSe₂(001)", "family": "metals on semiconductors and insulators", "design": {"substrate": "PdSe2", "film": "Cr", "fit": 1}, "method": "One abrupt interface between two stoichiometric slabs in vacuum, at 0 K, with the film strained to the substrate. Indices are on the axes of each space group's standard setting. Each crystal was relaxed beforehand in r²SCAN+rVV10 in VASP. The learned potential PET-MAD ranked its faces and endings, and with D3 chose the arrangement, and but for magnetic metals and some other magnets set the film's thinning and inner displacements and each slab's far face, which DFT holds as they are. r²SCAN+rVV10 in our DFT code (PAW, 480 eV, dipole correction) relaxed up to 6 Å on each side of the interface, and the same atoms of each slab alone, for up to three pairs of endings. The values are those of the pair with the highest work of separation less the cost of its two cuts, which is the potential's less what the bare slabs gain in DFT. Band edges are those of the unstrained bulk crystals in HSE06, plus any spin–orbit shift, lined up by the atoms' potentials in each slab's middle, and followed to the interface along any field there. The spin–orbit shifts of PdSe₂ are HSE06's own, on that build. They're how far the whole zone's edges move, against the mean potential, when the coupling is turned on.", "check_against_measurements": {"summary": "The barriers were compared with published measurements on 249 pairs, whatever face was measured and with a pair's two barriers related by its measured gap, and were 0.45 eV off for electrons and 0.53 for holes (root mean square), with the largest misses on wide gaps. Their differences between two substrates under one metal beat predicting none, though for electrons only narrowly without the gaps of over 5 eV, but those between two metals on one substrate didn't: they were 0.44 eV off against 0.38, though 70% of those measured at 0.2 eV or more had the right sign. The works were compared with those of 62 pairs, mostly from liquid drops on ceramics or glass and then raised by 28% (the median by which the solid metals' calculated surface energies exceed their liquids' measured surface tensions), and were 0.76 J/m² too high on average, most of all on nitrides, SiC and diamond, and their differences were worse than predicting none (1.04 against 0.54 J/m²). The dipole is unchecked. Where two metals' barriers were calculated to differ by 0.65 eV or more, the measured difference was typically a third of that, so a ranking of metals is the calculation's, and may not hold in real contacts. The 25 electron barriers that were calculated at 0.6 eV or less, with 1.5 eV or more for holes, were 0.5 eV too low on average. About a fifth of the library was added after this comparison: most of its magnets, ordered alloys and semimetals, every crystal of over 24 atoms, and those with Pr, Nd or a noble gas. Eleven electron barriers with those metals, seven of them Cr's, were then 0.77 eV off, or 0.43 without Cr on BN, which was 2.2 eV too low. Three more were stopped unfinished.", "properties": {"electron barrier": {"bar": "missed, with an error in a change of substrate of 0.63 eV, against a bar of 0.40 and 1.31 for predicting no change", "least_change_taken_as_resolved": "0.65 eV"}, "hole barrier": {"bar": "missed, with an error in a change of substrate of 0.80 eV, against a bar of 0.40 and 1.71 for predicting no change", "least_change_taken_as_resolved": "0.8 eV"}}, "failed": {"a barrier's change between two metals on one substrate": "an error of 0.44 eV, against a bar of 0.40 and 0.38 for predicting no change", "work of separation": "an error in a change of 1.04 J/m², against a bar of 0.45 and 0.54 for predicting no change"}}, "known_limit": "Against measurements of liquid metals on crystals with a gap, this method's works of separation did worse than predicting no change. They are those of ideal, clean faces, and can be many times the measured ones, above all on diamond, SiC and nitrides.", "warnings": ["r²SCAN makes chromium's moments several times too large, and its real order is a spin-density wave, so these values needn't be real chromium's.", "Chromium's calculated lattice constant is 2.3% over the measured one, so the strains aren't real chromium's.", "Nothing tests how far the two crystals would react in time, or whether this interface could be grown. Other faces, endings or oxygen contents can give very different values."], "caution": "Some of these results are doubtful; see the notes after them.", "substrate": {"formula": "PdSe2", "space_group": "Pbca", "lattice_lengths_A": [5.777, 5.901, 7.745], "face": "(001)", "cells_in_the_ending": 1, "outer_planes_before_relaxing": "Se₂, Pd₂ at 0.7 Å, Se₂ at 1.4 Å", "on_the_relaxed_bare_face": "each element's outermost atom lies at a depth of 0.0 Å for Se and 0.8 Å for Pd", "hse06_gap_eV": 0.6, "r2scan_rvv10_gap_without_spin_orbit_coupling_eV": 0.07, "spin_orbit_coupling_included": true, "bare_ionisation_energy_eV": 5.09, "bare_electron_affinity_eV": 4.49}, "film": {"formula": "Cr", "space_group": "Im-3m", "lattice_lengths_A": [2.951, 2.951, 2.951], "face": "(100)", "cells_in_the_ending": 1, "outer_planes_before_relaxing": "Cr, Cr at 1.5 Å, Cr at 3.0 Å", "space_group_note": "The group is that without the spins. The cell was relaxed in a magnetic order of lower symmetry.", "note": "The lattice lengths are the unstrained crystal's, and the bare levels the strained film's.", "bare_work_function_eV": 3.81}, "fit": "4 cells of Cr(100) on 1 of PdSe₂(001), with [001] along [100], in 34.1 Å² and 68 atoms; the film is strained by +0.0% and −2.1% in the plane and +1.2% along its normal", "values": {"electron_barrier_eV": 0.39, "hole_barrier_eV": 0.21, "work_of_separation_J_per_m2": 1.91, "shortest_distance_across_A": 2.49, "interface_dipole_eV": -1.07}, "standard_errors": {"electron_barrier_eV": 0.2, "hole_barrier_eV": 0.2, "interface_dipole_eV": 0.2}, "definitions": {"electron_barrier_eV": "The substrate's conduction edge less the Fermi level.", "hole_barrier_eV": "The Fermi level less the substrate's valence edge.", "work_of_separation_J_per_m2": "The energy to part the interface into two relaxed slabs, with the film still strained.", "shortest_distance_across_A": "The shortest distance between an atom of the substrate and one of the film.", "interface_dipole_eV": "How far joining raises the film's levels against the substrate's, from where a common vacuum level puts them.", "standard_errors": "Rough allowances for tied endings, a field in a slab, charge in r²SCAN's bands or a semimetal's gap on the k-mesh. They aren't statistical, and leave out the method's own error."}, "search": ["the learned potential PET-MAD, with D3's dispersion, relaxed 32 placings, and has a work of separation of 3.77 J/m² for this one", "PdSe₂ ends, before relaxing and in one cell of its face, in Se₂, Pd₂ at 0.7 Å, Se₂ at 1.4 Å", "Cr ends, before relaxing and in one cell of its face, in Cr, Cr at 1.5 Å, Cr at 3.0 Å", "the potential has no spin, and was given V in place of Cr", "in the search, magnetic Cr kept its bulk's structure throughout"], "other_endings": [], "bonding": "shortest distance across 2.49 Å (Cr–Se, the film's atom first); contacts within 1.17 times their covalent radii and 0.7 Å of both atoms' shortest: Cr–Se 29.3 per nm² at 2.49–2.93 Å, Cr–Pd 29.3 per nm² at 2.67–3.17 Å", "magnetism": ["bulk Cr is antiferromagnetic, with 2.7 µB on Cr, which came lowest from 3 collinear starts in VASP's r²SCAN before it was relaxed, by 293 meV for each magnetic atom; longer and non-collinear orders weren't tried, and the real crystal's may differ", "in our DFT code's spheres, which differ from VASP's, its magnetic atoms nearest the interface have 2.5 to 2.9 µB on Cr, against 3.2 µB on Cr at the bare face; inside the slab they have 2.4 to 2.5 µB on Cr", "Cr's cells are counted as magnetic ones, and its slab's moments needn't cancel", "with spins started as in the bulk, the joined cell has −2.2 µB, and its parts 0.0"], "moments_of_the_structures_atoms_bohr_magnetons": [0.0, 0.0, 0.0, 0.0, 0.0, 0.0, -0.0, -0.0, 0.0, -0.0, -0.0, -0.0, -0.0, -0.0, -0.0, -0.0, -0.0, -0.0, -0.0, -0.0, -0.01, -0.01, -0.0, -0.0, -0.01, -0.01, -0.04, -0.03, -0.0, -0.01, -0.12, -0.11, 0.03, 0.01, -0.08, -0.08, -3.26, 2.62, -2.43, 2.46, -2.37, 2.42, -2.22, 2.64, -3.26, 2.62, -2.44, 2.46, -2.4, 2.41, -2.32, 2.87, -3.26, 2.62, -2.44, 2.46, -2.41, 2.44, -2.32, 2.47, -3.26, 2.62, -2.43, 2.45, -2.38, 2.42, -2.23, 2.7], "structure": {"cell_A": [[5.777, 0.0, 0.0], [0.0, 5.901, 0.0], [0.0, 0.0, 48.0]], "symbols": "Se Se Pd Pd Se Se Se Se Pd Pd Se Se Se Se Pd Pd Se Se Se Se Pd Pd Se Se Se Se Pd Pd Se Se Se Se Pd Pd Se Se Cr Cr Cr Cr Cr Cr Cr Cr Cr Cr Cr Cr Cr Cr Cr Cr Cr Cr Cr Cr Cr Cr Cr Cr Cr Cr Cr Cr Cr Cr Cr Cr", "substrate_atoms": 36, "positions_from_the_learned_potential_A": [[5.14, 5.23, 7.36], [3.53, 2.28, 7.36], [2.92, 0.04, 8.15], [5.75, 2.99, 8.15], [0.64, 0.72, 8.8], [2.25, 3.67, 8.81], [3.53, 0.69, 11.17], [5.13, 3.64, 11.17], [0.0, 0.0, 11.88], [2.89, 2.95, 11.88], [2.24, 5.2, 12.6], [0.65, 2.25, 12.6], [5.13, 5.2, 15.03], [3.53, 2.25, 15.03], [2.89, 0.0, 15.75], [0.0, 2.95, 15.75], [0.65, 0.7, 16.47], [2.24, 3.65, 16.47], [3.53, 0.7, 18.9], [5.13, 3.65, 18.9], [0.0, 0.0, 19.62], [2.89, 2.95, 19.62], [2.24, 5.2, 20.34], [0.65, 2.25, 20.34], [5.13, 5.2, 22.77], [3.53, 2.25, 22.77], [2.89, 0.0, 23.49], [0.0, 2.95, 23.49], [0.66, 0.7, 24.18], [2.24, 3.62, 24.2], [3.84, 5.84, 26.31], [5.1, 3.84, 26.3], [0.07, 3.32, 28.58], [2.96, 0.37, 28.57], [2.91, 3.28, 28.87], [0.12, 0.41, 28.88], [2.96, 3.32, 40.64], [1.52, 4.79, 39.15], [2.96, 3.32, 37.65], [1.52, 4.79, 36.16], [2.96, 3.32, 34.67], [1.52, 4.79, 33.18], [2.96, 3.32, 31.68], [1.52, 4.79, 30.19], [0.07, 3.32, 40.64], [4.4, 4.79, 39.15], [0.07, 3.32, 37.65], [4.4, 4.79, 36.16], [0.07, 3.32, 34.67], [4.4, 4.79, 33.18], [0.07, 3.32, 31.68], [4.4, 4.79, 30.19], [2.96, 0.37, 40.64], [1.52, 1.84, 39.15], [2.96, 0.37, 37.65], [1.52, 1.84, 36.16], [2.96, 0.37, 34.67], [1.52, 1.84, 33.18], [2.96, 0.37, 31.68], [1.52, 1.84, 30.19], [0.07, 0.37, 40.64], [4.4, 1.84, 39.15], [0.07, 0.37, 37.65], [4.4, 1.84, 36.16], [0.07, 0.37, 34.67], [4.4, 1.84, 33.18], [0.07, 0.37, 31.68], [4.4, 1.84, 30.19]], "relaxed_positions_A": [[5.14, 5.23, 7.36], [3.53, 2.28, 7.36], [2.92, 0.04, 8.15], [5.75, 2.99, 8.15], [0.64, 0.72, 8.8], [2.25, 3.67, 8.81], [3.53, 0.69, 11.17], [5.13, 3.64, 11.17], [0.0, 0.0, 11.88], [2.89, 2.95, 11.88], [2.24, 5.2, 12.6], [0.65, 2.25, 12.6], [5.13, 5.2, 15.03], [3.53, 2.25, 15.03], [2.89, 0.0, 15.75], [0.0, 2.95, 15.75], [0.65, 0.7, 16.47], [2.24, 3.65, 16.47], [3.53, 0.7, 18.9], [5.13, 3.65, 18.9], [0.0, 0.0, 19.62], [2.89, 2.95, 19.62], [2.24, 5.2, 20.34], [0.65, 2.25, 20.34], [5.13, 5.2, 22.77], [3.53, 2.25, 22.77], [2.89, 0.0, 23.49], [0.0, 2.95, 23.49], [0.66, 0.71, 24.2], [2.22, 3.63, 24.2], [3.96, 5.88, 26.37], [4.92, 3.77, 26.34], [0.14, 3.31, 28.55], [2.87, 0.38, 28.53], [2.85, 3.22, 28.78], [0.19, 0.47, 28.78], [2.96, 3.32, 40.62], [1.52, 4.79, 39.13], [2.96, 3.32, 37.63], [1.52, 4.79, 36.14], [2.96, 3.32, 34.66], [1.52, 4.79, 33.19], [2.97, 3.33, 31.71], [1.52, 4.8, 30.29], [0.07, 3.32, 40.62], [4.4, 4.79, 39.13], [0.07, 3.32, 37.63], [4.4, 4.79, 36.14], [0.07, 3.32, 34.67], [4.4, 4.79, 33.18], [0.07, 3.32, 31.69], [4.4, 4.8, 30.18], [2.96, 0.37, 40.62], [1.52, 1.84, 39.13], [2.96, 0.37, 37.63], [1.52, 1.84, 36.14], [2.96, 0.37, 34.67], [1.52, 1.84, 33.21], [2.97, 0.37, 31.7], [1.52, 1.84, 30.37], [0.07, 0.37, 40.62], [4.4, 1.84, 39.13], [0.07, 0.37, 37.63], [4.4, 1.84, 36.14], [0.07, 0.37, 34.66], [4.4, 1.84, 33.18], [0.07, 0.36, 31.71], [4.4, 1.84, 30.24]], "largest_force_eV_per_A": 0.066}, "notes_on_the_results": {"warnings": ["The Fermi level has reached r²SCAN's own valence band, whose carriers hold it back, so the barriers are less sure. The edges are read just behind the relaxed atoms.", "The joined cell has rearranged, moving an atom of Pd in PdSe₂ by 2.8 Å, and another search could end elsewhere.", "The comparison with measurements had no search of the whole zone, and took every spin–orbit shift from r²SCAN, so it doesn't test how the edges of PdSe₂ are found here."]}, "run_times": ["structure search with the learned potential PET-MAD and D3 (68 atoms): 158 s on 16 vCPUs (AMD EPYC).", "r²SCAN+rVV10 potentials and edges of a bulk crystal in our DFT code (12 atoms): 7 s on 16 vCPUs (AMD EPYC).", "HSE06 band edges of a bulk crystal in our DFT code (12 atoms): 19 s on 16 vCPUs (AMD EPYC).", "r²SCAN+rVV10 relaxation of a slab in our DFT code, 3 runs (32 to 68 atoms): 52 to 865 s each on 16 vCPUs (AMD EPYC, Intel Xeon).", "r²SCAN+rVV10 single point of a slab in our DFT code, 3 runs (32 to 68 atoms): 18 to 272 s each on 16 vCPUs (AMD EPYC, Intel Xeon).", "HSE06 band edges of PdSe₂, at listed points and over the zone, in our DFT code (12 atoms): 21 s on 16 vCPUs (AMD EPYC).", "HSE06 band edges of PdSe₂ over the zone, without and with spin–orbit coupling, each started from r²SCAN, in our DFT code (12 atoms): 339 s on 16 vCPUs (Intel Xeon)."]}